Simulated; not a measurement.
{"formula": "Ba2GeSb4S10", "space_group": "P4_2/mbc", "property": "point defect", "of": {"defect": "Ge on Sb's site", "site": ["Sb", "8h", 0.1309, 0.4126, 0]}, "method": {"name": "HSE06 supercell at one k-point, with the atoms held where r²SCAN+rVV10 left them after a search in PBEsol, and corrected for its size", "program": "VASP 6.6.1, with our DFT code for the band gap and the permittivities, and pydefect 0.10.1 for the correction", "known_error": "This sort of defect wasn't checked systematically, but donors' levels deeper than 0.1 eV were 0.3 eV from measured ones on average, and anion vacancies' 0.5 eV; it binds localised holes less deeply than our study in r²SCAN, by up to 2 eV in the widest gaps."}, "notes": ["VASP then ran HSE06 on four of the defect's structures and on the perfect cell, with the atoms held. Those are the states that were stable in r²SCAN or might become so, and the hybrid hasn't tested any other charge. The valence-band top is the perfect cell's highest level, moved by r²SCAN's step from its k-point to the true top, and the gap of 1.9 eV is HSE06's by our DFT code. These values leave out spin–orbit coupling, which hardly changes the ground state's gap.", "Only the nearest neighbours are listed, so longer bonds may be left out.", "The remaining notes are on the crystal's structure and ground state.", "The gap in r²SCAN+rVV10 is typically 20 to 30% too narrow, by our tests."], "caution": "Some of these results are doubtful; see the notes after them.", "structure": {"cell": {"a": 11.393, "c": 13.569}, "sites": [["Ba", "8g", 0.2334, 0.7334, 0.25], ["Ge", "4b", 0, 0, 0.25], ["Sb", "8h", 0.039, 0.845, 0], ["Sb", "8h", 0.1309, 0.4126, 0], ["S", "8h", 0.2306, 0.7437, 0], ["S", "16i", 0.0192, 0.1531, 0.3492], ["S", "16i", 0.021, 0.3185, 0.1335]], "relaxed_in": "r²SCAN+rVV10", "starting_structure": "a measured one from the Crystallography Open Database"}, "values": {"host_band_gap_eV": 1.85, "stable_charges": [1, -1], "transition_levels": [{"charges": "+1/-1", "above_valence_band_eV": 0.63, "below_conduction_band_eV": 1.22}]}, "ground_state": {"method": "r²SCAN+rVV10", "program": "our DFT code", "energy_above_hull_meV_per_atom": 0, "magnetic_order": "none"}, "notes_on_the_results": {"notes": ["Charges from +1 to −1 were calculated, in a supercell of 68 atoms whose images lie 11.4 Å apart. There, at one mean-value k-point, away from Γ, VASP relaxed ten defect structures with PBEsol, and then, with r²SCAN+rVV10, the best at each charge that the defect held. A relaxation stops, often at its first step in the second functional, once it is predicted to gain under 4 meV more in the first or 8 meV in the second, and that gain is counted. One that runs out of steps may have up to 50 meV left. The size correction (after Kumagai and Oba) uses a static permittivity of 18 to 26 by axis. Of two sites it is on the one that is lowest at a charge of −1, by 0.18 eV in PBEsol. Its other charges were started only there, and on another site its levels may differ.", "As the Fermi level rises through the gap, the defect's charge goes from +1 to −1. (+1/−1) lies 0.63 eV above the valence-band top and 1.22 eV below the conduction-band bottom. It takes more than one electron at once (negative U), and there the charge 0 lies 0.20 eV higher.", "Counting from the valence-band top, the study from r²SCAN+rVV10's energies, in the same gap, has (+1/0) at 0.54 eV; (0/−1) at 0.56 eV. That study's energy at a charge of 0 isn't plain r²SCAN's, whose self-interaction tends to spread a carrier. The trapped hole's energy is taken from its orbital, as calculated in the same structure without that carrier.", "At a charge of −1, it has 3 S at 2.42 Å, where Sb had 3 S at 2.45 to 2.49 Å. At a charge of +1, it has 3 S at 2.11 to 2.20 Å, where Sb had 3 S at 2.45 to 2.49 Å, and lies 1.0 Å off the site.", "With self-interaction taken out, the study in r²SCAN traps a hole 0.56 eV from the valence-band top, at a charge of 0. Methods can differ by half an eV or more on such a carrier, even on one structure."]}, "run_times": {"this_property": ["Our DFT code, r²SCAN single point, 2 runs (68 atoms): 13 s (8 k-points) and 27 s (36 k-points) on 16 vCPUs (AMD EPYC).", "Our DFT code, r²SCAN single point with band energies, 3 runs (68 atoms): from 19 s (8 k-points, bands at 3 k-points) to 44 s (8 k-points, bands at 21 k-points) on 16 vCPUs (AMD EPYC), summing to 94 s.", "Our DFT code, HSE06 single point (68 atoms, 2 k-points): 6.5 min on 32 vCPUs (AMD EPYC).", "Our DFT code, r²SCAN DFPT Γ-point phonons, permittivity and Born charges with their ground state (68 atoms, 3×3×3 k-mesh, further k-points of its own for the field's response): 12 min on 16 vCPUs (AMD EPYC).", "pydefect, finite-size charge corrections, 16 runs: 2 to 4 s each on 4 vCPUs, summing to 42 s.", "Its runs, timed or not, include those on the perfect crystal, and the semilocal search for the defect's structures."]}}